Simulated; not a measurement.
{"subject": "MgZnO₂ with Si on 6.25% of the Zn sites (1.3×10²¹ cm⁻³)", "series": ["Dopants on 6.25% of the Zn sites of MgZnO₂ (1.3×10²¹ cm⁻³)", "Si on Zn in MgZnO₂"], "host": {"name": "MgZnO₂", "space_group": "Pmc2_1", "conventional_vectors_ang": {"a": [-3.265, 0.0, 0.0], "b": [0.0, 5.614, 0.0], "c": [0.0, 0.0, -5.153]}, "about": "Its lattice was relaxed beforehand in our DFT code, with r²SCAN. It's an ordered model of an alloy whose real crystals are usually disordered.", "conduction_edge_at": "Γ", "valence_edge_at": "Γ"}, "cell": {"about": "One neutral dopant in a periodic cell with the undoped lattice, so the dopants form an ordered array, all of them substitutional, with no pairs, clusters or compensating defects. It doesn't show whether so much can be dissolved, or how much of it would be active in a real sample. In particular, one neutral dopant can't form a negative DX centre by taking another's electron.", "formula": "Mg16Zn15O32Si", "nearest_dopants_apart_ang": 10.0, "vectors_ang": [[6.529, 5.614, 5.153], [-6.529, -5.614, 5.153], [6.529, -5.614, -5.153]]}, "structure": {"method": "r²SCAN in VASP 6.6.1 (our patched build), on a k-mesh of 3×3×3, through Γ, with our own optimiser. PBEsol first relaxed 6 starts with no symmetry in a cell of 64 atoms: the dopant on its site, with its neighbours moved out or in, with a bond broken in either of two ways, and shaken. r²SCAN then relaxed the lowest few there, each with the symmetry that it nearly had, and the best once more with no symmetry and a bond stretched. That search was repeated in a cell of 32 atoms, where free electrons cost more, and its best form, if new, was tried too. A form with less symmetry is taken only if it's lower by about 0.03 eV. In r²SCAN, a dopant whose valence differs from the replaced atom's began with a moment, and unless one is given lost it, or was lower without it. A hybrid's own relaxation, which wasn't run, might trap a carrier that this leaves free.", "known_error": "The search can miss a lower form for a dopant with two or more spare electrons. ", "site": "Zn site, beside 4 O", "point_group": "m", "keeps_the_site's_symmetry": true, "dopant's_move_ang": 0.03, "bonds_ang": ["O 1.662", "O 1.663", "O 1.663", "O 1.666"], "the_replaced_atom's_bonds_ang": ["O 1.972", "O 1.983", "O 1.983", "O 1.991"], "atoms_near_the_dopant_ang": ["Si 0.000 0.000 0.000", "O 0.000 1.591 0.478", "O -1.351 -0.798 0.550", "O 1.351 -0.798 0.550", "O 0.000 -0.038 -1.666", "Mg -1.652 -0.896 -2.555", "Mg 1.652 -0.896 -2.555", "O 0.000 0.014 3.180", "Mg -1.626 -0.869 2.613", "Mg 1.626 -0.869 2.613", "Mg -1.606 -2.811 0.013", "Mg 1.606 -2.811 0.013", "Mg -1.646 2.791 0.025", "Mg 1.646 2.791 0.025", "Zn 0.000 1.974 -2.592", "Zn 0.000 1.895 2.695", "Zn 3.351 0.075 -0.011", "Zn -3.351 0.075 -0.011", "O -1.615 -2.740 -1.938", "O 1.615 -2.740 -1.938", "O 0.000 -3.704 0.617", "O 1.624 2.836 -1.930", "O -1.624 2.836 -1.930", "O 3.261 0.016 -1.968", "O -3.261 0.016 -1.968", "O 3.273 1.912 0.610", "O -3.273 1.912 0.610"]}, "lattice_strain": {"method": "r²SCAN in VASP 6.6.1 (our patched build): the doped cell's stress, less the undoped cell's and corrected for the plane waves' cutoff and the forces left on its atoms, over the host's stiffness. This is the strain that would free the cell, to first order, averaged over the dopant's orientations. It includes the free carriers' own effect. The bands below are at the undoped lattice, and the gap's further change is the undoped host's under this strain, in r²SCAN.", "known_error": "Against measured lattices, for 17 dopants in Si, Ge, diamond, GaAs, GaSb and two oxides, the median error in the strain over the dopants' density was 0.25 Å³, or 9%, with every sign right, which passed our check. In those oxides, Nb's in SrTiO₃ was 1% too large, and Sn's in In₂O₃ 37% too small. It has no layered host.", "mean_linear_strain_percent": 0.243, "by_axis_percent": {"along a": 0.325, "along b": 0.011, "along c": 0.391}, "linear_strain_over_the_dopants'_density_ang3": 1.83, "gap's_further_change_eV": -0.022}, "bands": {"method": "Each method is a self-consistent run in VASP 6.6.1 (our patched build) on the structure above, with a Gaussian smearing of 0.08 eV and no spin–orbit coupling. Our own script unfolds its orbitals by projecting them on the host's Bloch states. A doped cell's band edge is where most of the weight of the host's edge state has gone, so the dopant's own states may lie in the gap beyond it. Where the dopant splits degenerate states, an edge or valley is the mean of those that fold onto one k-point of the cell. Changes are from the same cell with no dopant, and an edge's own shift is against the mean potential at the cores of the host's atoms beyond the dopant's neighbours. A share on an atom is that of the weight within all the atoms' spheres. Carriers count as free where over half of their orbital (or 35%, if that gives a whole number of them) lies on the host's few states nearest the edge, or nearly all on its nearest dozen, and the edge itself holds some. Two filled orbitals that share one such state evenly count as one. The plane waves reach 430 eV, with the PAW files Mg_GW, O_GW, Si_GW and Zn_GW. The undoped host's Fermi surface for that many carriers comes from fine k-meshes of its primitive cell, in the same method, at 0 K, and gives the rigid bands' values. The unfolded band's shift and slope at one pair of k-points then give the values with the dopant, and those with the same carriers in a uniform background in its place. Those points lie away from the array's Bragg planes, on HSE06's surface for the nearest of 0.5, 1, 2 or 3 carriers in the cell. An ordered array also slows an orbital just by mixing in the host's states that it folds nearby, as a random alloy wouldn't. So the slope is divided by that which the same mixture of up to 14 of the nearest would have in the rigid bands. The Fermi level and the edges keep the array's repulsion between those states, except among nearly level ones, whose mean is taken. The optical mass is ne²/ε₀ωp², with ωp unscreened, so a measured plasma edge lies lower by about √ε∞. It has no enhancement by phonons. None of these functionals has the carriers' dynamical screening, which narrows a real doped crystal's gap, and only the hybrid has part of their exchange. The absorption edge is the lowest vertical transition that the carriers don't block, whether or not it's allowed, with no excitons or band tails. The band that holds no carriers is taken to shift as its edge does. The array folds host states near the conduction edge onto each other, and the dopant's self-consistent potential mixes them. The scattering potential is the root-mean-square matrix element between those that first become nearly level, about 1.26 eV from the edge and 0.74 Å⁻¹ apart, times the cell's volume. Where a second band is nearly level at the same wavevector, the mean includes the element with it too, which may be zero by symmetry. In the Born approximation the rate of scattering between them goes as its square. It isn't a mobility, and says nothing of scattering between other states. It's left out where the dopant mixes them strongly with further levels.", "known_error": "The masses missed our check against measured plasma energies: for 10 pairs of host and dopant, HSE06's median error was 32%, and the meta-GGAs' 19 to 34%. In HSE06, Mo in In₂O₃ got no mass, and counts as a miss. P in Ge was within 1%, Sn in In₂O₃ about 10% too light, C in GaAs 45% too heavy, and Nb in SrTiO₃ 65% too light. Two labs' masses for Al in ZnO themselves differ by a factor of 1.8. The rise of the absorption edge, or of the Fermi level over the valence edge, missed our check: for 10 donors in oxides and GaN, HSE06's was always above the measured one, by a median of 0.24 eV, or 82%, and the meta-GGAs' by 0.23 to 0.29 eV. It had the right order in 39 of the 41 pairs of one lab's samples that differ by over 0.05 eV. The gap's narrowing by carriers missed our check: for Si in β-Ga₂O₃ and Zn in GaAs, HSE06 gave only about 12% of that inferred from measurements, and the meta-GGAs about 5%. In our tests on F in ZnO and Al in Si, a cutoff of 620 eV with finer grids moved the meta-GGAs' change of gap, Fermi level and mass by at most 1%. For Al in 54 atoms of Si, a finer k-mesh moved HSE06's by 3%, 1% and under 1%. The array's shape matters. For 147 dopants in two shapes of cell, scaled to one concentration, r²SCAN's change of gap differed by a median of 0.012 eV (28% of it), and for one in ten by over 0.04 eV, or more than its own size. Between two shapes of cell, for 120 donors and acceptors in r²SCAN, the dopant's effect on the Fermi level differed by a median of 0.006 eV (2% of its depth), and for one in ten by over 0.04 eV (9%). Its effect on the mass differed by under 4% of the mass for nine in ten.", "HSE06, a screened hybrid": {"k_mesh": "2×2×2, shifted off Γ", "spin": "It was run without spin.", "outcome": "Each dopant gives 2 free electrons to the host's conduction band, or 2.6×10²¹ cm⁻³.", "undoped_gap_eV": 3.844, "gap_change_eV": -0.356, "conduction_edge": {"shift_eV": -0.389, "weight_kept_percent": 98, "on_the_dopant_percent": 1.2}, "valence_edge": {"shift_eV": -0.033, "weight_kept_percent": 85, "on_the_dopant_percent": 0.0}, "free_electrons": {"with_the_dopant": {"fermi_level_above_the_conduction_edge_eV": 1.655, "fermi_level_above_the_valence_edge_eV": 5.142, "absorption_edge's_rise_eV": 1.319, "optical_mass_in_electron_masses": 0.556, "unscreened_plasma_energy_eV": 2.56}, "undoped_in_a_uniform_background": {"gap_change_eV": -0.3, "fermi_level_above_the_conduction_edge_eV": 1.69, "absorption_edge's_rise_eV": 1.411, "optical_mass_in_electron_masses": 0.548, "unscreened_plasma_energy_eV": 2.58}, "undoped_with_rigid_bands": {"fermi_level_above_the_conduction_edge_eV": 1.589, "absorption_edge's_rise_eV": 1.609, "optical_mass_in_electron_masses": 0.575, "optical_mass_by_axis": {"along a": 0.566, "along b": 0.584, "along c": 0.574}, "unscreened_plasma_energy_eV": 2.52, "states_at_the_fermi_level_per_eV_cm3": 3.3e+21}}, "band_at_the_fermi_surface": {"slope_over_the_undoped_band's": 1.03, "with_only_the_seven_nearest_put_down_to_the_array": 1.03, "with_the_array's_own_slowing": 1.01, "weight_kept_percent": 94, "on_the_dopant_percent": 0.9, "mostly_in_its_shell": "s", "on_the_replaced_atom_when_undoped_percent": 1.8}, "scattering_potential_for_electrons_eV_ang3": 49.0}, "r²SCAN, a meta-GGA": {"k_mesh": "3×3×3, through Γ", "spin": "It was run without spin.", "outcome": "Each dopant gives 2 free electrons to the host's conduction band, or 2.6×10²¹ cm⁻³.", "undoped_gap_eV": 2.658, "gap_change_eV": -0.123, "conduction_edge": {"shift_eV": -0.146, "weight_kept_percent": 98, "on_the_dopant_percent": 1.2}, "valence_edge": {"shift_eV": -0.023, "weight_kept_percent": 84, "on_the_dopant_percent": 0.0}, "free_electrons": {"with_the_dopant": {"fermi_level_above_the_conduction_edge_eV": 1.542, "fermi_level_above_the_valence_edge_eV": 4.077, "absorption_edge's_rise_eV": 1.435, "optical_mass_in_electron_masses": 0.609, "unscreened_plasma_energy_eV": 2.45}, "undoped_in_a_uniform_background": {"gap_change_eV": -0.061, "fermi_level_above_the_conduction_edge_eV": 1.576, "absorption_edge's_rise_eV": 1.531, "optical_mass_in_electron_masses": 0.599, "unscreened_plasma_energy_eV": 2.47}, "undoped_with_rigid_bands": {"fermi_level_above_the_conduction_edge_eV": 1.563, "absorption_edge's_rise_eV": 1.579, "optical_mass_in_electron_masses": 0.601, "optical_mass_by_axis": {"along a": 0.591, "along b": 0.612, "along c": 0.599}, "unscreened_plasma_energy_eV": 2.47, "states_at_the_fermi_level_per_eV_cm3": 3.4e+21}, "rigid_bands'_change_with_spin_orbit_coupling": {"fermi_level's_depth_eV": -0.001, "optical_mass_percent": 0}}, "band_at_the_fermi_surface": {"slope_over_the_undoped_band's": 0.99, "with_only_the_seven_nearest_put_down_to_the_array": 0.99, "with_the_array's_own_slowing": 0.97, "weight_kept_percent": 94, "on_the_dopant_percent": 0.8, "mostly_in_its_shell": "s", "on_the_replaced_atom_when_undoped_percent": 1.8}, "scattering_potential_for_electrons_eV_ang3": 34.0}, "TASK, a meta-GGA made for band gaps": {"k_mesh": "3×3×3, through Γ", "spin": "It was run without spin.", "outcome": "Each dopant gives 2 free electrons to the host's conduction band, or 2.6×10²¹ cm⁻³.", "undoped_gap_eV": 3.779, "gap_change_eV": -0.236, "conduction_edge": {"shift_eV": -0.248, "weight_kept_percent": 98, "on_the_dopant_percent": 1.2}, "valence_edge": {"shift_eV": -0.011, "weight_kept_percent": 84, "on_the_dopant_percent": 0.0}, "free_electrons": {"with_the_dopant": {"fermi_level_above_the_conduction_edge_eV": 1.473, "fermi_level_above_the_valence_edge_eV": 5.015, "absorption_edge's_rise_eV": 1.25, "optical_mass_in_electron_masses": 0.605, "unscreened_plasma_energy_eV": 2.46}, "undoped_in_a_uniform_background": {"gap_change_eV": -0.182, "fermi_level_above_the_conduction_edge_eV": 1.512, "absorption_edge's_rise_eV": 1.344, "optical_mass_in_electron_masses": 0.593, "unscreened_plasma_energy_eV": 2.48}, "undoped_with_rigid_bands": {"fermi_level_above_the_conduction_edge_eV": 1.484, "absorption_edge's_rise_eV": 1.498, "optical_mass_in_electron_masses": 0.599, "optical_mass_by_axis": {"along a": 0.585, "along b": 0.621, "along c": 0.593}, "unscreened_plasma_energy_eV": 2.47, "states_at_the_fermi_level_per_eV_cm3": 3.4e+21}}, "band_at_the_fermi_surface": {"slope_over_the_undoped_band's": 0.99, "with_only_the_seven_nearest_put_down_to_the_array": 0.99, "with_the_array's_own_slowing": 0.96, "weight_kept_percent": 93, "on_the_dopant_percent": 0.8, "mostly_in_its_shell": "s", "on_the_replaced_atom_when_undoped_percent": 2.0}, "scattering_potential_for_electrons_eV_ang3": 43.0}, "LAK, a meta-GGA made for gaps and bonding": {"k_mesh": "3×3×3, through Γ", "spin": "It was run without spin.", "outcome": "Each dopant gives 2 free electrons to the host's conduction band, or 2.6×10²¹ cm⁻³.", "undoped_gap_eV": 2.852, "gap_change_eV": -0.107, "conduction_edge": {"shift_eV": -0.128, "weight_kept_percent": 98, "on_the_dopant_percent": 1.3}, "valence_edge": {"shift_eV": -0.021, "weight_kept_percent": 84, "on_the_dopant_percent": 0.0}, "free_electrons": {"with_the_dopant": {"fermi_level_above_the_conduction_edge_eV": 1.528, "fermi_level_above_the_valence_edge_eV": 4.272, "absorption_edge's_rise_eV": 1.434, "optical_mass_in_electron_masses": 0.606, "unscreened_plasma_energy_eV": 2.46}, "undoped_in_a_uniform_background": {"gap_change_eV": -0.028, "fermi_level_above_the_conduction_edge_eV": 1.56, "absorption_edge's_rise_eV": 1.545, "optical_mass_in_electron_masses": 0.595, "unscreened_plasma_energy_eV": 2.48}, "undoped_with_rigid_bands": {"fermi_level_above_the_conduction_edge_eV": 1.553, "absorption_edge's_rise_eV": 1.566, "optical_mass_in_electron_masses": 0.596, "optical_mass_by_axis": {"along a": 0.587, "along b": 0.606, "along c": 0.595}, "unscreened_plasma_energy_eV": 2.47, "states_at_the_fermi_level_per_eV_cm3": 3.4e+21}}, "band_at_the_fermi_surface": {"slope_over_the_undoped_band's": 0.98, "with_only_the_seven_nearest_put_down_to_the_array": 0.98, "with_the_array's_own_slowing": 0.97, "weight_kept_percent": 94, "on_the_dopant_percent": 0.9, "mostly_in_its_shell": "s", "on_the_replaced_atom_when_undoped_percent": 1.9}, "scattering_potential_for_electrons_eV_ang3": 35.0}, "agreement": "The methods agree on the number of free carriers. At the undoped lattice the gap narrows in HSE06, r²SCAN, TASK and LAK. Against the rigid bands', the optical mass changes by no more than 8% in HSE06, r²SCAN, TASK and LAK."}, "run_times": ["PBEsol relaxation of a doped cell in VASP, 12 runs (32 to 64 atoms): 97 to 1,028 s each on 8 vCPUs (AMD EPYC, Intel Xeon).", "r²SCAN relaxation of a doped cell in VASP, 6 runs (32 to 64 atoms): 845 to 3,519 s each on 32 vCPUs (AMD EPYC, Intel Xeon).", "r²SCAN relaxation of a doped cell in VASP, 2 runs (32 atoms): 1,534 to 1,817 s each on 16 vCPUs (AMD EPYC, Intel Xeon).", "r²SCAN bands of the doped cell in VASP (64 atoms): 532 s on 32 vCPUs (AMD EPYC).", "r²SCAN bands of the undoped cell in VASP (64 atoms): 332 s on 32 vCPUs (Intel Xeon).", "r²SCAN bands of the undoped cell with carriers in a uniform background in VASP (64 atoms): 418 s on 32 vCPUs (Intel Xeon).", "TASK bands of the doped cell in VASP (64 atoms): 462 s on 32 vCPUs (AMD EPYC).", "TASK bands of the undoped cell in VASP (64 atoms): 466 s on 32 vCPUs (Intel Xeon).", "TASK bands of the undoped cell with carriers in a uniform background in VASP (64 atoms): 549 s on 32 vCPUs (Intel Xeon).", "LAK bands of the doped cell in VASP (64 atoms): 499 s on 32 vCPUs (Intel Xeon).", "LAK bands of the undoped cell in VASP (64 atoms): 356 s on 32 vCPUs (AMD EPYC).", "LAK bands of the undoped cell with carriers in a uniform background in VASP (64 atoms): 469 s on 32 vCPUs (AMD EPYC).", "HSE06 bands of the doped cell in VASP (64 atoms): 2,650 s on 32 vCPUs (AMD EPYC).", "HSE06 bands of the undoped cell in VASP (64 atoms): 3,241 s on 32 vCPUs (AMD EPYC).", "HSE06 bands of the undoped cell with carriers in a uniform background in VASP (64 atoms): 1,967 s on 32 vCPUs (AMD EPYC).", "r²SCAN stress of the doped cell in VASP (64 atoms): 1,023 s on 16 vCPUs (AMD EPYC).", "r²SCAN stress of the undoped cell in VASP (64 atoms): 757 s on 16 vCPUs (AMD EPYC)."]}